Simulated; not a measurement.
{"formula": "Ge2ON2", "space_group": "Cmc2_1", "property": "infrared spectrum", "method": {"name": "r²SCAN, from the harmonic vibrations at Γ and the Born charges", "program": "our DFT code", "known_error": "In our tests of r²SCAN on 200 measured infrared and Raman lines of 41 crystals, half of the frequencies were within 1.6% and nine in ten within 7%, soft ones worst, but no intensity was compared with a measurement."}, "notes": ["By symmetry, the optical modes are 7A2, seen in Raman spectra alone; and 7A1 + 6B1 + 7B2, seen in both Raman and infrared spectra.", "Only a few kinds of bond are examined in naming a mode's motion, so it may also stretch others.", "The lines are at their harmonic, transverse frequencies. Stability away from Γ wasn't calculated. Intensities are areas, averaged over directions and for a mole of the formula as it's written. A relative one has the largest as 100, and is null where symmetry forbids the line. Brackets give the direction of the field that is absorbed. Only the main shares of the kinetic energy are given.", "The remaining notes are on the crystal's structure and ground state.", "The gap in r²SCAN is typically 20 to 30% too narrow, by our tests."], "caution": "Some of these results are doubtful; see the notes after them.", "values": {"infrared_active_lines": 20, "strongest_line_cm-1": 761, "its_intensity_km_per_mol": 1237, "total_intensity_km_per_mol": 4421, "highest_polar_longitudinal_frequency_cm-1": 961, "lines": [{"frequency_cm-1": 144, "symmetry": "A1 (∥ c)", "relative_intensity": 0, "raman_active": true, "kinetic_energy": "Ge 61%, O 33%"}, {"frequency_cm-1": 153, "symmetry": "A2", "relative_intensity": null, "raman_active": true, "kinetic_energy": "Ge 85%"}, {"frequency_cm-1": 179, "symmetry": "B2 (∥ b)", "relative_intensity": 0, "raman_active": true, "kinetic_energy": "O 78%, N 17%"}, {"frequency_cm-1": 211, "symmetry": "A1 (∥ c)", "relative_intensity": 0, "raman_active": true, "kinetic_energy": "N 45%, O 33%, Ge 22%"}, {"frequency_cm-1": 242, "symmetry": "A1 (∥ c)", "relative_intensity": 8, "raman_active": true, "kinetic_energy": "O 61%, Ge 27%"}, {"frequency_cm-1": 249, "symmetry": "B1 (∥ a)", "relative_intensity": 0, "raman_active": true, "kinetic_energy": "Ge 92%"}, {"frequency_cm-1": 252, "symmetry": "A2", "relative_intensity": null, "raman_active": true, "kinetic_energy": "Ge 92%"}, {"frequency_cm-1": 253, "symmetry": "B2 (∥ b)", "relative_intensity": 5, "raman_active": true, "kinetic_energy": "Ge 61%, O 38%"}, {"frequency_cm-1": 277, "symmetry": "A2", "relative_intensity": null, "raman_active": true, "kinetic_energy": "N 58%, Ge 42%"}, {"frequency_cm-1": 299, "symmetry": "B2 (∥ b)", "relative_intensity": 5, "raman_active": true, "kinetic_energy": "N 66%, O 17%, Ge 16%"}, {"frequency_cm-1": 338, "symmetry": "A1 (∥ c)", "relative_intensity": 4, "raman_active": true, "kinetic_energy": "Ge 47%, N 42%"}, {"frequency_cm-1": 350, "symmetry": "B1 (∥ a)", "relative_intensity": 16, "raman_active": true, "kinetic_energy": "N 59%, Ge 40%"}, {"frequency_cm-1": 375, "symmetry": "B1 (∥ a)", "relative_intensity": 7, "raman_active": true, "kinetic_energy": "Ge 72%, N 28%"}, {"frequency_cm-1": 378, "symmetry": "A2", "relative_intensity": null, "raman_active": true, "kinetic_energy": "Ge 64%, N 36%"}, {"frequency_cm-1": 419, "symmetry": "B2 (∥ b)", "relative_intensity": 3, "raman_active": true, "kinetic_energy": "Ge 83%"}, {"frequency_cm-1": 483, "symmetry": "B2 (∥ b)", "relative_intensity": 6, "raman_active": true, "kinetic_energy": "O 52%, Ge 43%"}, {"frequency_cm-1": 483, "symmetry": "A1 (∥ c)", "relative_intensity": 3, "raman_active": true, "kinetic_energy": "O 52%, Ge 46%"}, {"frequency_cm-1": 760, "symmetry": "B1 (∥ a)", "relative_intensity": 68, "raman_active": true, "kinetic_energy": "N 69%, O 20%", "motion": "stretches Ge–N"}, {"frequency_cm-1": 761, "symmetry": "A1 (∥ c)", "relative_intensity": 100, "raman_active": true, "kinetic_energy": "N 86%", "motion": "stretches Ge–N"}, {"frequency_cm-1": 786, "symmetry": "B2 (∥ b)", "relative_intensity": 95, "raman_active": true, "kinetic_energy": "N 88%", "motion": "stretches Ge–N"}, {"frequency_cm-1": 806, "symmetry": "A2", "relative_intensity": null, "raman_active": true, "kinetic_energy": "N 65%, O 27%", "motion": "stretches Ge–N"}, {"frequency_cm-1": 817, "symmetry": "A1 (∥ c)", "relative_intensity": 7, "raman_active": true, "kinetic_energy": "N 92%", "motion": "stretches Ge–N"}, {"frequency_cm-1": 831, "symmetry": "A2", "relative_intensity": null, "raman_active": true, "kinetic_energy": "N 71%, O 23%", "motion": "stretches Ge–N"}, {"frequency_cm-1": 853, "symmetry": "B1 (∥ a)", "relative_intensity": 23, "raman_active": true, "kinetic_energy": "N 64%, O 30%", "motion": "stretches Ge–N"}, {"frequency_cm-1": 872, "symmetry": "B2 (∥ b)", "relative_intensity": 0, "raman_active": true, "kinetic_energy": "N 97%", "motion": "stretches Ge–N"}, {"frequency_cm-1": 909, "symmetry": "B1 (∥ a)", "relative_intensity": 5, "raman_active": true, "kinetic_energy": "N 57%, O 40%", "motion": "stretches Ge–N and Ge–O"}, {"frequency_cm-1": 913, "symmetry": "A2", "relative_intensity": null, "raman_active": true, "kinetic_energy": "N 55%, O 42%", "motion": "stretches Ge–N and Ge–O"}]}, "structure": {"cell": {"a": 9.33, "b": 5.775, "c": 5.124}, "sites": [["Ge", "8b", 0.1751, 0.1542, 0], ["O", "4a", 0, 0.2404, 0.0817], ["N", "8b", 0.2083, 0.1283, 0.6508]], "relaxed_in": "r²SCAN", "starting_structure": "a measured one from the Crystallography Open Database"}, "ground_state": {"method": "r²SCAN", "program": "our DFT code", "energy_above_hull_meV_per_atom": 4, "magnetic_order": "none"}, "notes_on_the_results": {"notes": ["The second strongest line, at 786 cm⁻¹, is 95% as strong as the strongest, so a small error could make them change places.", "The Born charges, as means over directions and each element's atoms, are 3.36 for Ge, −2.01 for O and −2.35 for N. A line's dipole needn't follow from the mean Born charges, since their principal values run from −3.52 to −1.25 for O and from −2.91 to −1.28 for N.", "The remaining notes are on the crystal's structure and ground state.", "Only estimates put some other structures of this formula higher, so one may still be lower. They rest partly on a stored DFT result in VASP's r²SCAN, shifted by a fit to the scale of our DFT code's r²SCAN, and partly on structures that a learned potential relaxed, and DFT didn't."]}, "run_times": {"this_property": ["Our DFT code, r²SCAN DFPT Γ-point phonons, permittivity and Born charges with their ground state (10 atoms, 72 k-points, further k-points of its own for the field's response): 11 s on 16 vCPUs (AMD EPYC)."]}}